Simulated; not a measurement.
{"formula": "K3Cd2F7", "space_group": "I4/mmm", "property": "Bader charges", "method": {"name": "r²SCAN, with Bader's analysis of the density", "program": "our DFT code", "known_error": "In our tests on over 100 crystals, our DFT code's and VASP's mean charges of an element differed by 0.01 e in the median, and by about 0.3 e at most, in perchlorates, where our DFT code's match a calculation with all the electrons."}, "notes": ["A Bader charge is not an oxidation state: in a salt it's usually smaller, and in an alloy it also counts how the atoms share the space.", "Our own script averages the atoms' charges, and gives any maximum of the density on a bond between two like atoms of a non-metal or metalloid to those atoms.", "The remaining notes are on the crystal's structure and ground state.", "The gap of a halide in r²SCAN is typically 25 to 35% too narrow, by our tests."], "values": {"mean_charges_e": {"K": 0.91, "Cd": 1.48, "F": -0.81}, "mean_basin_volumes_Å3": {"K": 20.9, "Cd": 13.5, "F": 16.8}}, "structure": {"cell": {"a": 4.385, "c": 21.882}, "sites": [["K", "2a", 0, 0, 0], ["K", "4e", 0, 0, 0.184], ["Cd", "4e", 0, 0, 0.3992], ["F", "2b", 0, 0, 0.5], ["F", "4e", 0, 0, 0.2995], ["F", "8g", 0, 0.5, 0.0975]], "relaxed_in": "r²SCAN", "starting_structure": "a calculated one, made by putting other elements into a structure from the Materials Project or the Crystallography Open Database and relaxing it with the learned potential PET-OMat"}, "ground_state": {"method": "r²SCAN", "program": "our DFT code", "energy_above_hull_meV_per_atom": 21, "magnetic_order": "none"}, "run_times": {"this_property": ["Our DFT code, r²SCAN single point with Bader charges (12 atoms, 243 k-points): 15 s on 4 vCPUs (Intel Xeon)."]}}